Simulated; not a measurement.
{"material": "amorphous Zr₀.₇Mg₀.₃O₁.₇ on InGaAs₂", "family": "amorphous insulators on silicon, germanium and other cubic channels", "design": {"channel": "InGaAs2", "host": "Zr", "guest": "Mg", "share": 0.3, "nitrogen": 0}, "what": "one periodic stack of amorphous Zr₀.₇Mg₀.₃O₁.₇ and InGaAs₂(001), with two interfaces", "formula": "Ga24In24Mg16Zr37As40O102", "method": "A stack is periodic, with two abrupt interfaces on InGaAs₂(001), and has no native oxide, interlayer, hydrogen or fixed charge. Both of the channel's faces end in Ga and In. The insulator has just enough extra anions to take the electrons of the faces' cut bonds. The channel is an unstrained, ordered cell of eight atoms, and not a random alloy. The insulator was melted and quenched between the faces by the learned potential PET-MAD, with every mass set to 25 u, under restraints that keep the channel whole, its back bonds free of anions, the anions apart and the film unpolarised. Then r²SCAN relaxed it for up to about eight steps at one k-point, with the channel's inner planes held, and lined up the two sides by the potentials at their atoms. The insulator's edges are medians over 6 cells of the glass alone, which PET-MAD quenched and r²SCAN relaxed. They are from PBE0 with 1/ε∞ of exact exchange, in one snapshot of PET-MAD's zero-point and 300 K vibrations. The channel's edges are HSE06's at r²SCAN's lattice, with the valence edge raised as spin–orbit coupling raises r²SCAN's. The code is our DFT code, but for the channel's lattice and spin–orbit shift and the glass's ε∞, which are VASP's.", "check_against_measurements": {"summary": "This method failed its check, against internal photoemission from one group on 12 channels and photoemission from seven groups on silicon. Between channels, a change in the insulator's conduction edge over the channel's valence edge was 0.68 eV off (root mean square), where 0.5 was allowed and predicting no change gives 0.70. A change of insulator was 0.69 eV off for electrons, against 0.64, and 0.87 for holes, against 0.92. Without silica, both were about twice as far off as predicting no change. Against internal photoemission, the conduction edges of insulators other than silica lay 0.5 eV too low on silicon, on average, and 0.5 eV too high on germanium. Barriers for holes were 0.7 eV too high on average, and Al₂O₃'s and HfO₂'s on silicon 0.9 to 2.3 eV too high. Nine of the alloy channels weren't compared, SiGe among them. The channel's gap, which the barrier for electrons subtracts, is unchecked, as are the density, the permittivity and the bonds.", "properties": {}}, "caveats": ["The potential feels no long-range field, and it sets where the ions near the interface end up, and so the interface's dipole. Melting eight pairs again in r²SCAN moved their mean barriers by up to 0.7 eV, and the standard errors leave that out.", "A stack has a gap if r²SCAN gives it over 0.3 eV at its one k-point. The others are averaged in, and the mean is unsound if they are the majority.", "By our own rule, a cell is partly crystallised if its cations' strongest Bragg peak is over half a perfect crystal's. Glassy ones have 0.15 to 0.4 of it, and some lie between.", "The hybrid's gaps of these glasses can miss those of real films by about 2 eV either way. Silica's is 9.9 eV against a measured 8.9 (Afanas'ev and Stesmans, 2000)."], "this_stack": {"electron_barrier_ev": 2.329, "hole_barrier_ev": 2.871, "r2scan_gap_at_one_k_point_ev": 1.28}, "mean_of_all_stacks": {"electron_barrier_ev": 2.48, "hole_barrier_ev": 2.719, "percent_with_a_gap": 100.0}, "partly_crystallised": false, "strongest_bragg_peak_of_the_cations": 0.161, "mean_atom_of_the_channel_faces": {"bonds_to_insulator_anions": 2.0, "bonds_to_insulator_cations": 0.062, "bonds_along_the_face": 0.0, "share_with_under_four_bonds": 0.062}, "largest_force_left_ev_angstrom": 0.056, "quench_ps": 14.1, "structure_from_learned_potential": {"lattice_angstrom": [[11.782, 0.0, 0.0], [0.0, 11.782, 0.0], [0.0, 0.0, 31.452]], "sites_fractional": [["Ga", 0.0075, 0.9961, 0.4622], ["In", 0.2178, 0.2283, 0.478], ["Ga", 0.0173, 0.5022, 0.4623], ["In", 0.2104, 0.7328, 0.473], ["Ga", 0.494, 0.0264, 0.4632], ["In", 0.7161, 0.2394, 0.4803], ["Ga", 0.4775, 0.5159, 0.4694], ["In", 0.7866, 0.7871, 0.4676], ["As", 0.1217, 0.3649, 0.42], ["As", 0.3759, 0.1481, 0.4203], ["As", 0.1164, 0.869, 0.4166], ["As", 0.3712, 0.6398, 0.4225], ["As", 0.6063, 0.3802, 0.4282], ["As", 0.8767, 0.135, 0.4277], ["As", 0.6176, 0.8842, 0.4255], ["As", 0.8899, 0.6315, 0.4218], ["Ga", 0.996, 0.2495, 0.3754], ["In", 0.2554, 0.0038, 0.3753], ["Ga", 0.9994, 0.749, 0.3721], ["In", 0.2516, 0.5006, 0.375], ["Ga", 0.5018, 0.2575, 0.375], ["In", 0.753, 0.0055, 0.3762], ["Ga", 0.5004, 0.755, 0.3765], ["In", 0.7487, 0.4994, 0.378], ["As", 0.1151, 0.125, 0.3278], ["As", 0.385, 0.375, 0.3278], ["As", 0.1151, 0.625, 0.3278], ["As", 0.385, 0.875, 0.3278], ["As", 0.6151, 0.125, 0.3278], ["As", 0.885, 0.375, 0.3278], ["As", 0.6151, 0.625, 0.3278], ["As", 0.885, 0.875, 0.3278], ["Ga", 0.0, 0.0, 0.2809], ["In", 0.25, 0.25, 0.2809], ["Ga", 0.0, 0.5, 0.2809], ["In", 0.25, 0.75, 0.2809], ["Ga", 0.5, 0.0, 0.2809], ["In", 0.75, 0.25, 0.2809], ["Ga", 0.5, 0.5, 0.2809], ["In", 0.75, 0.75, 0.2809], ["As", 0.1151, 0.375, 0.2341], ["As", 0.385, 0.125, 0.2341], ["As", 0.1151, 0.875, 0.2341], ["As", 0.385, 0.625, 0.2341], ["As", 0.6151, 0.375, 0.2341], ["As", 0.885, 0.125, 0.2341], ["As", 0.6151, 0.875, 0.2341], ["As", 0.885, 0.625, 0.2341], ["Ga", 0.0, 0.25, 0.1873], ["In", 0.25, 0.0, 0.1873], ["Ga", 0.0, 0.75, 0.1873], ["In", 0.25, 0.5, 0.1873], ["Ga", 0.5, 0.25, 0.1873], ["In", 0.75, 0.0, 0.1873], ["Ga", 0.5, 0.75, 0.1873], ["In", 0.75, 0.5, 0.1873], ["As", 0.1151, 0.125, 0.1405], ["As", 0.385, 0.375, 0.1405], ["As", 0.1151, 0.625, 0.1405], ["As", 0.385, 0.875, 0.1405], ["As", 0.6151, 0.125, 0.1405], ["As", 0.885, 0.375, 0.1405], ["As", 0.6151, 0.625, 0.1405], ["As", 0.885, 0.875, 0.1405], ["Ga", 0.0052, 0.996, 0.0947], ["In", 0.2488, 0.2498, 0.0945], ["Ga", 0.998, 0.4945, 0.0914], ["In", 0.2604, 0.7442, 0.094], ["Ga", 0.5105, 0.9958, 0.0924], ["In", 0.7553, 0.2442, 0.0913], ["Ga", 0.5051, 0.4986, 0.0954], ["In", 0.7541, 0.7451, 0.0908], ["As", 0.1216, 0.3729, 0.0445], ["As", 0.3848, 0.1241, 0.0462], ["As", 0.127, 0.8736, 0.0496], ["As", 0.4019, 0.6253, 0.0481], ["As", 0.6275, 0.3883, 0.0454], ["As", 0.8973, 0.1165, 0.0448], ["As", 0.6365, 0.8865, 0.0427], ["As", 0.8797, 0.6087, 0.0414], ["Ga", 0.0158, 0.2387, 0.9982], ["In", 0.2285, 0.0224, 0.0005], ["Ga", 0.0278, 0.7254, 0.0067], ["In", 0.2576, 0.5114, 0.0027], ["Ga", 0.4617, 0.2976, 0.0178], ["In", 0.8207, 0.9587, 0.9938], ["Ga", 0.5176, 0.756, 0.0023], ["In", 0.7123, 0.5289, 0.9822], ["O", 0.6476, 0.87, 0.7128], ["O", 0.7613, 0.2609, 0.5447], ["O", 0.5493, 0.0688, 0.8524], ["Mg", 0.3142, 0.2747, 0.853], ["O", 0.1847, 0.2663, 0.8957], ["O", 0.3306, 0.5291, 0.6668], ["Zr", 0.6373, 0.4344, 0.6037], ["Zr", 0.4225, 0.0685, 0.8989], ["Mg", 0.8287, 0.203, 0.7423], ["Mg", 0.1353, 0.5543, 0.7969], ["Mg", 0.2659, 0.8976, 0.6684], ["O", 0.6597, 0.8893, 0.6354], ["O", 0.9228, 0.8219, 0.7458], ["O", 0.5263, 0.4555, 0.7495], ["O", 0.218, 0.1046, 0.7299], ["Zr", 0.0, 0.8107, 0.8091], ["O", 0.1488, 0.8835, 0.7915], ["O", 0.414, 0.8843, 0.8813], ["O", 0.7834, 0.0458, 0.7323], ["Zr", 0.4959, 0.917, 0.6132], ["O", 0.3082, 0.2026, 0.6365], ["O", 0.5978, 0.9557, 0.7849], ["O", 0.369, 0.4541, 0.5058], ["O", 0.1694, 0.6373, 0.7393], ["Mg", 0.3697, 0.1326, 0.6964], ["O", 0.9841, 0.218, 0.8842], ["Mg", 0.1339, 0.6504, 0.9176], ["O", 0.5079, 0.3028, 0.5937], ["Zr", 0.8784, 0.4025, 0.5539], ["Zr", 0.386, 0.3545, 0.6398], ["O", 0.4655, 0.7092, 0.7493], ["O", 0.3943, 0.3889, 0.9788], ["Mg", 0.8906, 0.8552, 0.5504], ["O", 0.714, 0.49, 0.5502], ["O", 0.7631, 0.6229, 0.8979], ["O", 0.3896, 0.0074, 0.5767], ["Zr", 0.6354, 0.6529, 0.5509], ["O", 0.7711, 0.1644, 0.8622], ["O", 0.8107, 0.1524, 0.6382], ["O", 0.556, 0.4271, 0.6633], ["O", 0.5661, 0.1299, 0.5046], ["O", 0.1828, 0.3984, 0.73], ["Zr", 0.8222, 0.2821, 0.9176], ["O", 0.9468, 0.5549, 0.5786], ["O", 0.4205, 0.2345, 0.9003], ["Mg", 0.4898, 0.5715, 0.7006], ["O", 0.8683, 0.0111, 0.5704], ["Mg", 0.4845, 0.3685, 0.9253], ["O", 0.4089, 0.2984, 0.7049], ["O", 0.1319, 0.6274, 0.9801], ["O", 0.0037, 0.4499, 0.6697], ["Zr", 0.6145, 0.3196, 0.7125], ["O", 0.936, 0.3257, 0.9602], ["O", 0.1046, 0.9363, 0.671], ["Zr", 0.5342, 0.8434, 0.8345], ["O", 0.2233, 0.6815, 0.8281], ["O", 0.8485, 0.7148, 0.667], ["Zr", 0.1594, 0.5351, 0.6895], ["O", 0.4964, 0.6729, 0.8319], ["O", 0.3039, 0.8479, 0.7241], ["Zr", 0.0677, 0.3794, 0.8727], ["Zr", 0.9297, 0.1056, 0.836], ["Zr", 0.9013, 0.5667, 0.6364], ["O", 0.9414, 0.7619, 0.8679], ["O", 0.3783, 0.9612, 0.4922], ["O", 0.1953, 0.8264, 0.5295], ["O", 0.6882, 0.7567, 0.7963], ["O", 0.553, 0.0469, 0.9374], ["O", 0.1382, 0.059, 0.5778], ["Zr", 0.2988, 0.7289, 0.773], ["Zr", 0.1412, 0.1073, 0.9032], ["O", 0.2494, 0.6159, 0.5777], ["O", 0.4237, 0.0685, 0.7552], ["Mg", 0.7174, 0.7691, 0.9205], ["O", 0.1348, 0.0662, 0.4887], ["O", 0.7689, 0.1432, 0.9459], ["Mg", 0.7786, 0.3432, 0.8165], ["O", 0.4497, 0.2736, 0.8057], ["Zr", 0.3558, 0.3742, 0.7623], ["Zr", 0.3085, 0.8196, 0.9245], ["Zr", 0.1642, 0.2318, 0.5892], ["O", 0.8855, 0.948, 0.6639], ["O", 0.2539, 0.3895, 0.5994], ["Zr", 0.3533, 0.5671, 0.8573], ["Mg", 0.1574, 0.7581, 0.5861], ["Zr", 0.2325, 0.4765, 0.5387], ["O", 0.0812, 0.1137, 0.8004], ["O", 0.0123, 0.8404, 0.5959], ["O", 0.5923, 0.0685, 0.5966], ["Mg", 0.6485, 0.5115, 0.8802], ["O", 0.7108, 0.5071, 0.8191], ["O", 0.9921, 0.3083, 0.5914], ["Zr", 0.4737, 0.1543, 0.5593], ["O", 0.1041, 0.1297, 0.9689], ["Mg", 0.9754, 0.8673, 0.9156], ["Zr", 0.5473, 0.1395, 0.7941], ["Zr", 0.6722, 0.729, 0.6673], ["Zr", 0.0842, 0.273, 0.7688], ["O", 0.4286, 0.9711, 0.6724], ["Zr", 0.3939, 0.6605, 0.6108], ["O", 0.277, 0.0135, 0.935], ["O", 0.9194, 0.4217, 0.4953], ["O", 0.7052, 0.6073, 0.6205], ["O", 0.8091, 0.4079, 0.6234], ["O", 0.0557, 0.1644, 0.6412], ["O", 0.4865, 0.4819, 0.8817], ["Zr", 0.2517, 0.9882, 0.5313], ["O", 0.0203, 0.0027, 0.8793], ["O", 0.2428, 0.2692, 0.7943], ["O", 0.8694, 0.4062, 0.8674], ["O", 0.6725, 0.2502, 0.7744], ["O", 0.6787, 0.4008, 0.9311], ["O", 0.9869, 0.2196, 0.7155], ["O", 0.0575, 0.4063, 0.8096], ["O", 0.4986, 0.7076, 0.661], ["Zr", 0.923, 0.2873, 0.6549], ["O", 0.6016, 0.1546, 0.6936], ["O", 0.6269, 0.6848, 0.9674], ["O", 0.9802, 0.6405, 0.8028], ["O", 0.3921, 0.823, 0.9786], ["Mg", 0.751, 0.1219, 0.5788], ["O", 0.9195, 0.892, 0.4911], ["O", 0.5112, 0.7668, 0.5783], ["Zr", 0.8904, 0.5902, 0.8574], ["O", 0.1401, 0.8174, 0.9217], ["O", 0.1473, 0.3265, 0.5306], ["O", 0.762, 0.7566, 0.5341], ["O", 0.0637, 0.6644, 0.6589], ["O", 0.8721, 0.9476, 0.8128], ["O", 0.6474, 0.8702, 0.8788], ["O", 0.9053, 0.2434, 0.7948], ["Zr", 0.4717, 0.897, 0.7342], ["Zr", 0.992, 0.0071, 0.612], ["O", 0.7798, 0.3216, 0.7013], ["Zr", 0.7186, 0.0326, 0.6717], ["O", 0.0318, 0.5429, 0.891], ["O", 0.7988, 0.9199, 0.9298], ["O", 0.3303, 0.5306, 0.7869], ["O", 0.6587, 0.6233, 0.7186], ["O", 0.5046, 0.5401, 0.5877], ["Zr", 0.2443, 0.0288, 0.7882], ["Mg", 0.0862, 0.0918, 0.6956], ["O", 0.3846, 0.882, 0.7962], ["O", 0.5668, 0.6183, 0.4975], ["O", 0.3079, 0.1787, 0.5383], ["O", 0.3051, 0.8095, 0.6191], ["Zr", 0.6079, 0.6089, 0.7806], ["O", 0.2751, 0.0847, 0.852], ["O", 0.3052, 0.6498, 0.9116], ["Zr", 0.9816, 0.8142, 0.684], ["Zr", 0.7598, 0.8944, 0.7647], ["Zr", 0.6895, 0.037, 0.9016], ["O", 0.238, 0.4454, 0.861], ["O", 0.9405, 0.8249, 0.9763], ["O", 0.1333, 0.5743, 0.4956]]}, "structure_after_r2scan": {"lattice_angstrom": [[11.782, 0.0, 0.0], [0.0, 11.782, 0.0], [0.0, 0.0, 31.452]], "sites_fractional": [["Ga", 0.0046, 0.9927, 0.4617], ["In", 0.2157, 0.2257, 0.4778], ["Ga", 0.0136, 0.4991, 0.4625], ["In", 0.208, 0.7283, 0.4722], ["Ga", 0.4914, 0.0246, 0.462], ["In", 0.713, 0.2352, 0.4799], ["Ga", 0.4752, 0.5126, 0.4689], ["In", 0.7818, 0.7836, 0.4671], ["As", 0.1193, 0.3627, 0.4201], ["As", 0.3739, 0.1481, 0.4198], ["As", 0.115, 0.8663, 0.4163], ["As", 0.3706, 0.639, 0.4223], ["As", 0.6045, 0.3769, 0.428], ["As", 0.8753, 0.1348, 0.4278], ["As", 0.6147, 0.8813, 0.4251], ["As", 0.8884, 0.63, 0.4218], ["Ga", 0.9946, 0.2482, 0.3753], ["In", 0.2544, 0.0023, 0.3757], ["Ga", 0.9978, 0.7474, 0.372], ["In", 0.2503, 0.4988, 0.3755], ["Ga", 0.5011, 0.2558, 0.3747], ["In", 0.7519, 0.0039, 0.3767], ["Ga", 0.4994, 0.7534, 0.3762], ["In", 0.7473, 0.4974, 0.3784], ["As", 0.1151, 0.125, 0.3278], ["As", 0.385, 0.375, 0.3278], ["As", 0.1151, 0.625, 0.3278], ["As", 0.385, 0.875, 0.3278], ["As", 0.6151, 0.125, 0.3278], ["As", 0.885, 0.375, 0.3278], ["As", 0.6151, 0.625, 0.3278], ["As", 0.885, 0.875, 0.3278], ["Ga", 0.0, 0.0, 0.2809], ["In", 0.25, 0.25, 0.2809], ["Ga", 0.0, 0.5, 0.2809], ["In", 0.25, 0.75, 0.2809], ["Ga", 0.5, 0.0, 0.2809], ["In", 0.75, 0.25, 0.2809], ["Ga", 0.5, 0.5, 0.2809], ["In", 0.75, 0.75, 0.2809], ["As", 0.1151, 0.375, 0.2341], ["As", 0.385, 0.125, 0.2341], ["As", 0.1151, 0.875, 0.2341], ["As", 0.385, 0.625, 0.2341], ["As", 0.6151, 0.375, 0.2341], ["As", 0.885, 0.125, 0.2341], ["As", 0.6151, 0.875, 0.2341], ["As", 0.885, 0.625, 0.2341], ["Ga", 0.0, 0.25, 0.1873], ["In", 0.25, 0.0, 0.1873], ["Ga", 0.0, 0.75, 0.1873], ["In", 0.25, 0.5, 0.1873], ["Ga", 0.5, 0.25, 0.1873], ["In", 0.75, 0.0, 0.1873], ["Ga", 0.5, 0.75, 0.1873], ["In", 0.75, 0.5, 0.1873], ["As", 0.1151, 0.125, 0.1405], ["As", 0.385, 0.375, 0.1405], ["As", 0.1151, 0.625, 0.1405], ["As", 0.385, 0.875, 0.1405], ["As", 0.6151, 0.125, 0.1405], ["As", 0.885, 0.375, 0.1405], ["As", 0.6151, 0.625, 0.1405], ["As", 0.885, 0.875, 0.1405], ["Ga", 0.0045, 0.9962, 0.0944], ["In", 0.2487, 0.2495, 0.0941], ["Ga", 0.9968, 0.4943, 0.091], ["In", 0.2592, 0.7451, 0.0943], ["Ga", 0.5093, 0.9958, 0.0925], ["In", 0.7547, 0.2445, 0.0913], ["Ga", 0.5047, 0.4981, 0.0951], ["In", 0.7532, 0.7451, 0.0905], ["As", 0.1188, 0.371, 0.044], ["As", 0.3829, 0.1213, 0.0455], ["As", 0.124, 0.8713, 0.0493], ["As", 0.3984, 0.6232, 0.0483], ["As", 0.6264, 0.3874, 0.0449], ["As", 0.8939, 0.1151, 0.0447], ["As", 0.633, 0.8854, 0.0425], ["As", 0.8751, 0.6055, 0.0409], ["Ga", 0.0118, 0.2363, 0.9978], ["In", 0.2243, 0.0197, 0.0006], ["Ga", 0.0226, 0.7246, 0.0067], ["In", 0.253, 0.5112, 0.0026], ["Ga", 0.4587, 0.2963, 0.0183], ["In", 0.815, 0.9577, 0.9934], ["Ga", 0.5131, 0.7524, 0.0027], ["In", 0.7083, 0.526, 0.9811], ["O", 0.6414, 0.863, 0.7134], ["O", 0.759, 0.2546, 0.5439], ["O", 0.5421, 0.065, 0.8527], ["Mg", 0.3065, 0.269, 0.8531], ["O", 0.1778, 0.2611, 0.8959], ["O", 0.3232, 0.5214, 0.6662], ["Zr", 0.631, 0.4271, 0.6037], ["Zr", 0.4155, 0.0646, 0.8994], ["Mg", 0.8214, 0.1968, 0.7423], ["Mg", 0.1267, 0.5498, 0.7973], ["Mg", 0.2607, 0.8895, 0.6682], ["O", 0.6516, 0.8837, 0.636], ["O", 0.9163, 0.8163, 0.7466], ["O", 0.5192, 0.4502, 0.7493], ["O", 0.2098, 0.0953, 0.7302], ["Zr", 0.9936, 0.8053, 0.8096], ["O", 0.1407, 0.8797, 0.7916], ["O", 0.4065, 0.8799, 0.8814], ["O", 0.7772, 0.0387, 0.7322], ["Zr", 0.4894, 0.9116, 0.6127], ["O", 0.2977, 0.1985, 0.6382], ["O", 0.5913, 0.9501, 0.7857], ["O", 0.3644, 0.4489, 0.5038], ["O", 0.1641, 0.6307, 0.7395], ["Mg", 0.36, 0.1264, 0.6972], ["O", 0.978, 0.2117, 0.884], ["Mg", 0.1248, 0.6478, 0.9176], ["O", 0.5018, 0.2957, 0.5937], ["Zr", 0.8736, 0.3974, 0.554], ["Zr", 0.3792, 0.3475, 0.6401], ["O", 0.4606, 0.7035, 0.7491], ["O", 0.3909, 0.3871, 0.9795], ["Mg", 0.8873, 0.8499, 0.5494], ["O", 0.7079, 0.4827, 0.5501], ["O", 0.7565, 0.6173, 0.8989], ["O", 0.3856, 0.0039, 0.5758], ["Zr", 0.6322, 0.6473, 0.5512], ["O", 0.7639, 0.1611, 0.8618], ["O", 0.8025, 0.1476, 0.6386], ["O", 0.5494, 0.4203, 0.6631], ["O", 0.5641, 0.1274, 0.5028], ["O", 0.1767, 0.3921, 0.7299], ["Zr", 0.8164, 0.2774, 0.9178], ["O", 0.939, 0.5497, 0.579], ["O", 0.4141, 0.2304, 0.9004], ["Mg", 0.4837, 0.5635, 0.7002], ["O", 0.8665, 0.0053, 0.5706], ["Mg", 0.4781, 0.364, 0.9259], ["O", 0.4032, 0.2914, 0.7058], ["O", 0.1246, 0.6244, 0.9799], ["O", 0.9974, 0.443, 0.6693], ["Zr", 0.608, 0.3132, 0.7128], ["O", 0.9339, 0.3221, 0.9588], ["O", 0.0991, 0.9285, 0.6703], ["Zr", 0.5249, 0.8382, 0.8348], ["O", 0.2147, 0.6766, 0.8281], ["O", 0.8415, 0.7104, 0.6672], ["Zr", 0.1518, 0.5284, 0.6896], ["O", 0.4859, 0.6683, 0.8312], ["O", 0.2992, 0.8375, 0.7234], ["Zr", 0.0609, 0.3745, 0.8733], ["Zr", 0.923, 0.1007, 0.8359], ["Zr", 0.8939, 0.5612, 0.6368], ["O", 0.9351, 0.7562, 0.8684], ["O", 0.3761, 0.9582, 0.4909], ["O", 0.1946, 0.823, 0.5282], ["O", 0.6812, 0.7497, 0.7965], ["O", 0.5467, 0.0397, 0.9372], ["O", 0.1353, 0.0553, 0.5769], ["Zr", 0.2941, 0.7211, 0.7733], ["Zr", 0.1331, 0.1028, 0.9036], ["O", 0.2463, 0.6101, 0.5765], ["O", 0.4174, 0.0623, 0.7552], ["Mg", 0.7103, 0.7649, 0.9209], ["O", 0.133, 0.0629, 0.4875], ["O", 0.7633, 0.1374, 0.9456], ["Mg", 0.7719, 0.3359, 0.8172], ["O", 0.4429, 0.2678, 0.8055], ["Zr", 0.3488, 0.3684, 0.7626], ["Zr", 0.3013, 0.8158, 0.9251], ["Zr", 0.1569, 0.2271, 0.5897], ["O", 0.8811, 0.9415, 0.6634], ["O", 0.2514, 0.3829, 0.5982], ["Zr", 0.3461, 0.5619, 0.858], ["Mg", 0.1565, 0.7536, 0.5841], ["Zr", 0.2293, 0.4705, 0.5378], ["O", 0.0741, 0.1093, 0.8006], ["O", 0.0109, 0.8337, 0.5937], ["O", 0.5887, 0.0607, 0.5944], ["Mg", 0.642, 0.5057, 0.8805], ["O", 0.7041, 0.5014, 0.8196], ["O", 0.9876, 0.3037, 0.5915], ["Zr", 0.4718, 0.1493, 0.5579], ["O", 0.0991, 0.1254, 0.969], ["Mg", 0.9683, 0.864, 0.9157], ["Zr", 0.5401, 0.1334, 0.7943], ["Zr", 0.6656, 0.7228, 0.6679], ["Zr", 0.0764, 0.268, 0.7689], ["O", 0.4222, 0.9643, 0.6722], ["Zr", 0.3897, 0.6536, 0.6104], ["O", 0.2712, 0.0094, 0.9354], ["O", 0.9158, 0.4187, 0.4954], ["O", 0.7007, 0.6021, 0.6202], ["O", 0.8032, 0.4013, 0.6229], ["O", 0.048, 0.1563, 0.6408], ["O", 0.4799, 0.4776, 0.8823], ["Zr", 0.2494, 0.9854, 0.5301], ["O", 0.0134, 0.9977, 0.8792], ["O", 0.2358, 0.2625, 0.794], ["O", 0.8632, 0.4007, 0.8678], ["O", 0.6655, 0.2433, 0.7742], ["O", 0.6739, 0.3955, 0.9309], ["O", 0.9799, 0.2136, 0.7153], ["O", 0.0513, 0.401, 0.81], ["O", 0.4928, 0.698, 0.6609], ["Zr", 0.9158, 0.2808, 0.6551], ["O", 0.597, 0.1496, 0.6927], ["O", 0.6205, 0.6803, 0.9674], ["O", 0.972, 0.6348, 0.8031], ["O", 0.388, 0.8186, 0.9782], ["Mg", 0.7487, 0.1161, 0.5788], ["O", 0.9145, 0.8887, 0.4897], ["O", 0.5068, 0.7611, 0.5781], ["Zr", 0.8831, 0.5847, 0.8578], ["O", 0.1328, 0.8146, 0.9222], ["O", 0.1427, 0.321, 0.5303], ["O", 0.7572, 0.7525, 0.5331], ["O", 0.0551, 0.6581, 0.6602], ["O", 0.8654, 0.9426, 0.8132], ["O", 0.64, 0.8653, 0.8785], ["O", 0.8987, 0.2385, 0.7946], ["Zr", 0.4644, 0.8902, 0.734], ["Zr", 0.9906, 0.9978, 0.6117], ["O", 0.773, 0.3166, 0.7012], ["Zr", 0.7136, 0.0256, 0.6719], ["O", 0.0253, 0.5382, 0.8908], ["O", 0.7915, 0.9155, 0.9295], ["O", 0.3245, 0.5246, 0.7876], ["O", 0.6523, 0.6169, 0.7187], ["O", 0.5008, 0.5345, 0.587], ["Zr", 0.2367, 0.0238, 0.789], ["Mg", 0.0785, 0.0845, 0.6956], ["O", 0.3767, 0.8763, 0.7959], ["O", 0.5645, 0.614, 0.4973], ["O", 0.3072, 0.174, 0.5364], ["O", 0.3023, 0.8042, 0.6182], ["Zr", 0.6006, 0.6024, 0.7807], ["O", 0.269, 0.0796, 0.8523], ["O", 0.2965, 0.6458, 0.9116], ["Zr", 0.9752, 0.8074, 0.6852], ["Zr", 0.7518, 0.8884, 0.7658], ["Zr", 0.6822, 0.0319, 0.9014], ["O", 0.2312, 0.4399, 0.8613], ["O", 0.9349, 0.8247, 0.9765], ["O", 0.131, 0.5706, 0.4948]]}, "definitions": "The barrier for holes is the channel's valence edge less the insulator's, and that for electrons is the insulator's conduction edge less the channel's. By our own rule, the glass's valence edge passes over one filled level for every 20 anions, which in oxides usually puts it 0.2 to 0.7 eV under the highest, and with nitrogen can put it further. Its conduction edge passes over up to as many empty levels that are spread over fewer than ten atoms.", "run_times": ["r²SCAN and HSE06 on the channel's crystal in our DFT code (8 atoms): 279 s on 16 vCPUs (AMD EPYC).", "melt, quench and vibrations of the glass with PET-MAD, 6 runs (108 atoms): 1,157 to 1,258 s each on 4 vCPUs (Intel Xeon).", "r²SCAN relaxation of the glass in our DFT code, 6 runs (108 atoms): 94 to 515 s each on 16 vCPUs (AMD EPYC, Intel Xeon).", "levels of the glass in our DFT code, once with HSE06 and twice with dielectric-dependent PBE0, 6 runs (108 atoms): 250 to 481 s each on 16 vCPUs (AMD EPYC).", "melt and quench of the insulator on the channel with PET-MAD, 10 runs (243 atoms): 586 to 1,120 s each on 16 vCPUs (Intel Xeon).", "r²SCAN relaxation of the stack in our DFT code, 10 runs (243 atoms): 229 to 443 s each on 16 vCPUs (AMD EPYC, Intel Xeon)."]}